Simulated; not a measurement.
{"formula": "MgAuGa3", "space_group": "P2_1/m", "property": "Bader charges", "method": {"name": "r²SCAN, with Bader's analysis of the density", "program": "our DFT code", "known_error": "In our tests on over 100 crystals, our DFT code's and VASP's mean charges of an element differed by 0.01 e in the median, and by about 0.3 e at most, in perchlorates, where our DFT code's match a calculation with all the electrons."}, "notes": ["Sites are numbered by element in the order of the structure's list, and are given only where an element's atoms differ by 0.05 e or more.", "A Bader charge is not an oxidation state: in a salt it's usually smaller, and in an alloy it also counts how the atoms share the space.", "Our own script averages the atoms' charges, and gives any maximum of the density on a bond between two like atoms of a non-metal or metalloid to those atoms.", "Electrons between the atoms, as in an electride, count as an atom's unless the density has a maximum there.", "The values leave out spin–orbit coupling."], "values": {"mean_charges_e": {"Mg": 1.6, "Au": -1.57, "Ga": -0.01}, "charges_of_unlike_sites_e": {"Ga1": -0.12, "Ga2": 0.04}, "mean_basin_volumes_Å3": {"Mg": 6.7, "Au": 28.4, "Ga": 18.2}}, "structure": {"cell": {"a": 5.46, "b": 5.296, "c": 6.275, "beta": 97.68}, "sites": [["Mg", "2e", 0.1309, 0.25, 0.3905], ["Au", "2e", 0.6664, 0.25, 0.5441], ["Ga", "2e", 0.9512, 0.25, 0.9071], ["Ga", "4f", 0.3693, 0.0049, 0.8193]], "relaxed_in": "r²SCAN", "starting_structure": "a calculated one from the Alexandria database"}, "ground_state": {"method": "r²SCAN", "program": "our DFT code", "energy_above_hull_meV_per_atom": 56, "magnetic_order": "none"}, "run_times": {"this_property": ["Our DFT code, r²SCAN single point with Bader charges (10 atoms, 504 k-points): 15 s on 16 vCPUs (AMD EPYC)."]}}